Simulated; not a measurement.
{"formula": "YMg2Al", "space_group": "F-43m", "property": "optical response and colour of a metal", "method": {"name": "r²SCAN", "program": "dft", "known_error": "In our tests on 21 metals, its reflectance near 633 nm missed the measured one by 4 percentage points in the median, but by 19 to 28 in copper, TiN and AuAl₂, and in an earlier test by 38 in VN."}, "notes": ["The spectrum is that of independent particles, without local fields or spin–orbit coupling. The free electrons' damping isn't calculated, but taken as 0.1 eV. The transitions between bands are smeared by 0.1 eV, and their lifetimes, which would smooth peaks and dips, are left out.", "A reflectance is a flat surface's at normal incidence, and the colour is that of its mirror reflection in daylight. They and ε are means over polarisations. The film is free-standing and has that mean ε, and the sunlight is AM1.5G. The sphere is far smaller than the wavelength, and a value for a range is a mean over photon energy.", "The lowest plasmon is taken as the first energy at which ε₁ rises through zero with an ε₂ under 2, or under 5 if that zero is sharp. The strongest peak of energy loss can lie far higher. Over 8 eV ε₁ often grazes zero, so the plasmon can be many eV wide, and another zero could have counted. Its energy hasn't been tested against measurement."], "caution": "The crystal's structure or ground state is in some doubt; see the notes after the results.", "values": {"unscreened_plasma_energy_of_free_electrons_eV": 3.42, "lowest_plasmon_eV": 12.54, "interband_onset_eV": null, "reflectance_percent": {"450 nm": 65, "550 nm": 58, "633 nm": 57, "650 nm": 56}, "permittivity_at_633_nm": {"ε1": 2.4, "ε2": 26}, "interband_ε2": {"0.5 eV": 74, "0.75 eV": 89, "1 eV": 39, "1.25 eV": 15, "1.5 eV": 13, "2 eV": 25, "3 eV": 14, "5 eV": 4.0}, "colour_CIELAB": {"L*": 81, "a*": 1, "b*": -5, "C*": 5}, "sunlight_absorbed_by_an_opaque_piece_percent": 39, "daylight_through_a_10_nm_film_percent": 17, "absorption_of_a_small_sphere_in_water_um2_per_um3": {"400 to 700 nm": 12, "700 to 1350 nm": 6.2}, "mean_interband_ε2_from_800_to_2500_nm": 46}, "structure": {"cell": {"a": 7.091}, "sites": [["Y", "4a", 0, 0, 0], ["Mg", "4b", 0.5, 0.5, 0.5], ["Mg", "4c", 0.25, 0.25, 0.25], ["Al", "4d", 0.75, 0.75, 0.75]], "relaxed_in": "r²SCAN", "starting_structure": "a calculated one from the Open Quantum Materials Database"}, "ground_state": {"method": "r²SCAN", "program": "dft", "energy_above_hull_meV_per_atom": 92, "magnetic_order": "none"}, "notes_on_the_results": {"notes": ["The mean ε₁ first rises through zero at 0.37 eV, but with an ε₂ of 77 that is too damped to count as a plasmon. The lowest zero that is sharp, or has little loss, is the plasmon at 12.54 eV.", "Up to 8 eV, the mean ε₂ of the transitions between bands has local peaks of 96 at 0.7 eV and 26 at 1.9 eV. It is already over 1 at 0.3 eV, the lowest energy that is looked at, so no onset is given. A clear window, in which it stays under 1 just above the plasmon, is looked for only where the plasmon lies under 5 eV.", "Between 0.5 and 5 eV, a small sphere of it in water absorbs with its most prominent peak at 1.40 eV, where its cross-section for each volume is 12 μm² per μm³ and ε is −2.8 + 13i. By 5 eV that cross-section has risen further, to 98. The sphere's plasmon needs ε₁ near −3.5 and a small ε₂.", "The remaining notes are on the crystal's structure and ground state.", "Another structure of this formula, one from Alexandria in space group Pmmm, lies 41 meV per atom below the crystal."]}, "run_times": {"this_property": ["r²SCAN single point with independent-particle optics (4 atoms, 9×9×9 k-mesh, 49 bands, k·p interpolation between the k-points): 31 s on 4 vCPUs (Intel Xeon)."]}}